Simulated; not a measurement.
{"formula": "K3Sr2PaS6", "space_group": "C2/m", "property": "electric field gradients and quadrupole couplings", "method": {"name": "r²SCAN+rVV10", "program": "dft", "known_error": "In our tests on 74 crystals, 83 quadrupole couplings of various elements lay typically 10% from the measured ones, and within 25% four times in five, though small ones can be far off."}, "notes": ["The gradients are for atoms at rest. Vzz is the tensor's principal value of largest size. A coupling is the size of eQVzz/h, for the isotope's tabulated quadrupole moment Q (Stone, IAEA, INDC(NDS)-0833, 2021). A site's number counts its element's sites in the structure's order. The gradients are calculated with harder PAW data than usual, which can change the gradients at elements other than Pa by about a tenth.", "Spin–orbit coupling is left out, which can move the gradients at and beside Pa. In our tests it moved some heavy elements' by next to nothing, and Bi's in Bi₂Se₃ by over half.", "The remaining notes are on the crystal's structure and ground state.", "Few compounds of Pa have been made, so a missing competing phase is likelier than usual.", "The gap in r²SCAN+rVV10 is typically 20 to 30% too narrow, by our tests.", "With spin–orbit coupling a gap in r²SCAN+rVV10 is usually too narrow, so it needn't be nearer the real one than the gap without."], "caution": "Some of these results are doubtful; see the notes after them.", "structure": {"cell": {"a": 7.319, "b": 12.659, "c": 7.633, "beta": 108.74}, "sites": [["K", "2a", 0, 0, 0], ["K", "4g", 0, 0.3279, 0], ["Sr", "4h", 0, 0.1662, 0.5], ["Pa", "2d", 0, 0.5, 0.5], ["S", "4i", 0.2699, 0, 0.7098], ["S", "8j", 0.2212, 0.3488, 0.7101]], "relaxed_in": "r²SCAN+rVV10", "starting_structure": "a calculated one from the Alexandria database"}, "values": {"sites": {"K1": {"Vzz_1e21_V_per_m2": -2.24, "asymmetry": 0.65, "isotope": "39K", "quadrupole_coupling_size_MHz": 3.26, "highest_NQR_line_MHz": 1.74}, "K2": {"Vzz_1e21_V_per_m2": -1.53, "asymmetry": 0.09, "isotope": "39K", "quadrupole_coupling_size_MHz": 2.23, "highest_NQR_line_MHz": 1.12}, "Sr": {"Vzz_1e21_V_per_m2": 3.07, "asymmetry": 0.03, "isotope": "87Sr", "quadrupole_coupling_size_MHz": 22.6, "highest_NQR_line_MHz": 3.77}, "Pa": {"Vzz_1e21_V_per_m2": 4.58, "asymmetry": 0.32, "Vzz_axis": "at 62° to its shortest bond (to S)"}, "S1": {"Vzz_1e21_V_per_m2": 0.44, "asymmetry": 0.98, "isotope": "33S", "quadrupole_coupling_size_MHz": 0.743, "highest_NQR_line_MHz": 0.427}, "S2": {"Vzz_1e21_V_per_m2": 0.6, "asymmetry": 0.63, "isotope": "33S", "quadrupole_coupling_size_MHz": 1.01, "highest_NQR_line_MHz": 0.537}}}, "ground_state": {"method": "r²SCAN+rVV10", "program": "dft", "energy_above_hull_meV_per_atom": 0, "magnetic_order": "none"}, "notes_on_the_results": {"notes": ["Where the asymmetry is near 1, Vzz's sign and axis say little."]}, "run_times": {"this_property": ["r²SCAN+rVV10 single point with electric field gradients (12 atoms, 5×5×5 k-mesh, 800 eV cutoff): 24 s on 16 vCPUs (AMD EPYC)."]}}